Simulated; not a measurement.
{"formula": "Sr4InN", "space_group": "Cmcm", "property": "orbital make-up of the electronic states", "method": {"name": "r²SCAN+rVV10, with Löwdin's projections of the states", "program": "our DFT code", "known_error": "In our tests on 61 crystals, our DFT code and VASP agreed within 0.05 eV on a centre and 1 point on a share nine times in ten, but another choice of orbitals often changes a share by 10 to 60% of itself, and typically moves a centre by 0.1 eV, or by 0.3 for an early metal's d and 0.7 for a metal's p."}, "notes": ["Our DFT code projects the states on free atoms' orbitals, made orthogonal by Löwdin's method, and our own script averages over energy, so counts and shares are approximate.", "A shell's centre is the mean energy of the middle 80% of its filled states, over all its element's atoms, and its marks are the means around their 10% and 90% points. Its count includes its share of the bonds, so a formally empty shell has one too.", "What a shell has below the lowest energy that is counted, as in the 2s bands of N, O and F, is left out, so its count can be short.", "Energies are from the Fermi level, and states are counted down to −12 eV, or −17 for In 5s. A shell may have gaps between its marks, so its centre is a mean and needn't be a level. Weight in a distant band can pull a mark far out, and the centre too.", "Densities of states are of both spins, and are converged to about 5%, except beside narrow peaks and in dips. Those at the Fermi level are averaged over about 0.1 eV, so beside a steep edge they take in its tail.", "The rest of the states lies in shells that aren't named, such as most elements' outer s, or in no orbital, as between the atoms. Most metals' empty p shells aren't projected on, so their neighbours' counts and shares take in part of that weight.", "The empty d shell of Sr is projected on for the shares, and not for the counts.", "The d shell of Sr is wide enough to take in part of the neighbours' states, so its weight at the Fermi level can be too high.", "These states are calculated without spin–orbit coupling, which would split In 5p.", "The remaining notes are on the crystal's structure and ground state.", "r²SCAN+rVV10 can give a metal moments that are too large, or that the real one lacks, and can choose the wrong order."], "values": {"filled_shells": {"In 5s": {"electrons_per_atom": 1.6, "centre_eV": -4.87, "lower_mark_eV": -5.2, "upper_mark_eV": -3.5}, "In 5p": {"electrons_per_atom": 3.6, "centre_eV": -0.68, "lower_mark_eV": -1.7, "upper_mark_eV": -0.2}, "N 2p": {"electrons_per_atom": 4.9, "centre_eV": -1.83, "lower_mark_eV": -2.5, "upper_mark_eV": -1.0}}, "states_at_the_fermi_level_per_eV_per_atom": 0.5, "mean_states_per_eV_per_atom_in_ranges_from_the_fermi_level": {"−1.5 to 0 eV": 0.72, "−0.3 to 0 eV": 0.65, "0 to 0.3 eV": 0.36, "0 to 1.5 eV": 0.36}, "shares_at_the_fermi_level_percent": {"Sr 4d": 55, "In 5p": 36, "N 2p": 2, "the rest": 7}, "states_at_the_fermi_level_per_eV_per_atom_of_its_element": {"Sr 4d": 0.41, "In 5s": 0.012, "In 5p": 1.06, "N 2p": 0.049}}, "structure": {"cell": {"a": 5.331, "b": 19.618, "c": 7.498}, "sites": [["Sr", "4a", 0, 0, 0], ["Sr", "4c", 0, 0.416, 0.25], ["Sr", "8f", 0, 0.1789, 0.5069], ["In", "4c", 0, 0.6086, 0.25], ["N", "4c", 0, 0.9054, 0.25]], "relaxed_in": "r²SCAN+rVV10", "starting_structure": "a calculated one from the Alexandria database"}, "ground_state": {"method": "r²SCAN+rVV10", "program": "our DFT code", "energy_above_hull_meV_per_atom": 24, "magnetic_order": "ferromagnetic", "kind_of_order_is_decided_in_this_method": false}, "notes_on_the_results": {"notes": ["Within 1.5 eV of the Fermi level the density of states, per eV and atom and averaged over about 0.1 eV, is highest (0.94) at −0.45 eV. It stays above half of that from −2.58 to +0.03 eV, which reaches beyond those 1.5 eV. Within 1.5 eV of the Fermi level it is lowest (0.15) at +0.55 eV."]}, "run_times": {"this_property": ["Our DFT code, r²SCAN+rVV10 single point with density of states, 2 runs (12 atoms, 245 k-points, 1,521-point k-mesh for the density of states, spin-polarised): 2.3 to 3.5 min each on 16 vCPUs (AMD EPYC).", "Of these, the runs added for the analysis of the shells (methods run: r²SCAN+rVV10) used 56 vCPU-minutes.", "Of these, the runs added for the analysis of the Fermi level (methods run: r²SCAN+rVV10) used 36 vCPU-minutes.", "A calculation may also rest on runs that weren't added for it."]}}